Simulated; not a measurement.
{"formula": "Nb3Te", "space_group": "Pm-3n", "property": "barrier to an atom's migration", "of": {"atom": "Nb", "mechanism": "vacancy", "path": "the easiest"}, "method": {"name": "r²SCAN in a supercell, on paths from nudged elastic bands in the learned potential PET-MAD", "program": "The DFT code, with UPET 0.3.1 and ASE 3.30 for the paths"}, "notes": ["The barrier is the least energy, above the lowest form of one isolated vacancy, at which the hops that were found join into an endless path. The energy to make the vacancy, its binding to other defects, and zero-point motion are left out.", "The supercell has 64 atoms and repeats every 10.5 Å, with the crystal's lattice held. The vacancy is neutral, since the crystal is a metal.", "The potential's own figures and the size corrections come from structures that the learned potential PET-MAD relaxed and DFT didn't. The potential was trained on r²SCAN.", "Each energy has its own size correction, for the strain between the defect and its periodic copies, which the potential finds in a cell of 256 atoms.", "The search follows a limited number of forms and hops, and can miss a lower path.", "Fixed settings of the search for hops, unless a run says otherwise: BFGS relaxes the defect's forms to 0.015 eV/Å or for 150 steps, whichever comes first. Each hop is first relaxed halfway along, in up to 5 of the roomiest ways past the atoms in between. Only hops that may bear on a barrier, and a few more, get a band, by one of those ways. Another way gets one only if its middle lies below that band's top, so a lower way can be missed. A band starts with 5 to 9 images between its ends, and has springs of 1 eV/Å² and the improved tangent. FIRE moves it to 0.3 eV/Å or for 25 steps, and then, with its top image climbing and looser limits for the others, to 0.04 eV/Å or for 80 steps. A band that passes a resting place is split there. A top image that hasn't settled is then moved on its own, by BFGS. A hop is given up if its ends relax to other places, if over 0.12 eV/Å is left on its top image, or if an atom jumps over 2.2 Å between images. In a larger cell BFGS relaxes each form and saddle to 0.01 eV/Å or for 110 steps, with a saddle kept from moving along its band. Any band still running 120 minutes into the search is stopped, and so is any relaxation at 180 minutes.", "Fixed settings of DFT's correction of a hop: it takes up to 10 quasi-Newton steps, which start from the potential's force constants and move no atom over 0.2 Å. They end once the next is predicted to change the energy by under 0.02 eV, or 0.06 after the last that is allowed, and that change is added. A saddle whose first forces reach 0.15 eV/Å (rms) is also tested by a step off it, if any step is left.", "The values leave out spin–orbit coupling.", "The remaining notes are on the crystal's structure and ground state.", "The measured crystal that matches it was made under high pressure, and may be only metastable at normal pressure."], "values": {"barrier_eV": 1.89, "path_crosses_the_crystal": "along ⟨100⟩, or along a like direction in a separate row", "hops_calculated_in_DFT": [{"between": "two Nb sites", "length_Å": 2.63, "direction": "along ⟨100⟩", "saddle_above_the_lowest_form_eV": 1.89}], "neighbours_of_the_moving_atom": {"at_the_limiting_saddle": "2 Te at 2.72 Å and 4 Nb at 3.02 Å", "nearest_other_atom_there": "Te at 3.67 Å", "nearest_Te_there_had_they_not_moved": "2.63 Å", "nearest_Te_when_it_is_on_its_lattice_site": "4 at 2.95 Å"}, "size_correction_in_the_barrier_eV": -0.04, "by_the_learned_potential_alone": {"barrier_eV": 2.11, "energies_along_the_limiting_hop_without_size_correction_eV": [0.0, 0.5, 1.64, 2.14, 1.6, 0.48, 0.0], "limiting_hop_bows_by_Å": 0.0}}, "structure": {"cell": {"a": 5.269}, "sites": [["Nb", "6c", 0.25, 0, 0.5], ["Te", "2a", 0, 0, 0]], "relaxed_in": "r²SCAN", "starting_structure": "a measured one from the Crystallography Open Database"}, "ground_state": {"method": "r²SCAN", "program": "dft", "energy_above_hull_meV_per_atom": 29, "magnetic_order": "none"}, "notes_on_the_results": {"notes": ["For the vacancy, DFT's energy is that of a structure which the potential relaxed and DFT didn't, since DFT's forces on it were already small.", "On the potential's vacancy and saddle, r²SCAN found forces of 0.10 eV/Å (rms). Relaxing the saddle in r²SCAN moved atoms by up to 0.04 Å. That took 3 steps for the saddle.", "Of 2 candidate hops, the potential has a finished band for each. With no correction for the cell's size, it has the limiting hop's top at 2.14 eV. The lowest hop that this calculation left to the potential is one of 3.23 Å along ⟨211⟩, with its top at 2.87 eV.", "Joining hops into one network in all three directions takes 3.02 eV, by a calculation that rests partly on structures which only the potential relaxed.", "In the supercell the potential has 2.14 eV for the saddle that limits its own easiest path, and on the same structures, with no atom moved, a second potential, PET-OMat, has 1.84 eV."]}, "run_times": {"this_property": ["The learned potential PET-MAD, relaxations and nudged elastic bands for a vacancy's hops, then single points of the smaller cell in PET-OMat (63 atoms, at least 2 paths, minima and saddles relaxed again with 255 atoms): 72 s on 16 vCPUs (AMD EPYC).", "The learned potential PET-MAD, finite-difference Hessian to precondition DFT's steps, 2 runs (63 atoms): 41 to 80 s each on 4 vCPUs.", "r²SCAN single point, 5 runs (63 atoms, 54 k-points): 64 s to 2.1 min each on 16 vCPUs (AMD EPYC), summing to 8.4 min.", "Together these used 2.7 vCPU-hours."]}}